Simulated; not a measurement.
{"formula": "Cr5Ge3C", "space_group": "P6_3/mcm", "property": "electric field gradients and quadrupole couplings", "method": {"name": "r²SCAN", "program": "dft", "known_error": "In our tests on 74 crystals, none a known magnet or with a U, 83 quadrupole couplings lay typically 10% from the measured ones, but small ones can be far off, and in four salts with nearly degenerate d orbitals Fe's Mössbauer splittings were mostly 1.6 to 3 times too large."}, "notes": ["The gradients are for atoms at rest. Vzz is the tensor's principal value of largest size. A coupling is the size of eQVzz/h, for the isotope's tabulated quadrupole moment Q (Stone, IAEA, INDC(NDS)-0833, 2021). A site's number counts its element's sites in the structure's order.", "The remaining notes are on the crystal's structure and ground state.", "r²SCAN puts the magnetic metals Cr, Fe and Co too low in energy beside many of their compounds, so one that has been made can seem unstable, most of all where that element is among its competing phases.", "A non-collinear magnetic order, of which none was calculated, may be lower.", "r²SCAN can give a metal moments that are too large, or that the real one lacks, and can choose the wrong order.", "r²SCAN's large moments on Cr made several metals' volumes over 5% too large in our tests."], "caution": "Some of these results are doubtful; see the notes after them.", "structure": {"cell": {"a": 7.249, "c": 5.15}, "sites": [["Cr", "4d", "1/3", "2/3", 0], ["Cr", "6g", 0.2203, 0, 0.25], ["Ge", "6g", 0.5952, 0, 0.25], ["C", "2b", 0, 0, 0]], "relaxed_in": "r²SCAN", "starting_structure": "a calculated one from the Materials Cloud three-dimensional crystals database, as copied in the data set Massive Atomic Diversity"}, "values": {"sites": {"Cr1": {"Vzz_1e21_V_per_m2": -2.79, "asymmetry": 0.0, "Vzz_axis": "along c (towards a neighbouring Cr)", "isotope": "53Cr", "quadrupole_coupling_size_MHz": 10.1, "highest_NQR_line_MHz": 5.06}, "Cr2": {"Vzz_1e21_V_per_m2": -1.07, "asymmetry": 0.4, "Vzz_axis": "at right angles to c", "isotope": "53Cr", "quadrupole_coupling_size_MHz": 3.88, "highest_NQR_line_MHz": 1.99}, "Ge": {"Vzz_1e21_V_per_m2": 9.28, "asymmetry": 0.86, "isotope": "73Ge", "quadrupole_coupling_size_MHz": 44.0, "highest_NQR_line_MHz": 6.87}, "C": {"Vzz_1e21_V_per_m2": -0.46, "asymmetry": 0.0}}}, "ground_state": {"method": "r²SCAN", "program": "dft", "energy_above_hull_meV_per_atom": 61, "magnetic_order": "ferrimagnetic"}, "notes_on_the_results": {"notes": ["By Löwdin's projections, Cr1's d orbitals hold 5.14 electrons, and dxy + dx²−y² − (dxz + dyz)/2 − dz² is +0.06, with z along the axis of Vzz; Cr2's d orbitals hold 5.07 electrons, and dxy + dx²−y² − (dxz + dyz)/2 − dz² is +0.08, with z along the axis of Vzz. These counts move charge from anions to cations, so they compare only between sites with like neighbours, and to about 0.03 electron. A positive imbalance makes Vzz more positive, but uneven p orbitals, which aren't counted, often outweigh it.", "At Ge and C, a coarser mesh of k-points may change the gradient by up to a quarter, or by 0.04 × 10²¹ V/m² where it is small.", "The gradients are those of the magnetic state, whose order, uneven filling of the orbitals or slight distortion can give a site a gradient or an asymmetry that the structure's symmetry forbids. Where it makes a site's atoms differ, the largest is given. Vzz runs from −2.79 to +0.04 at Cr1 and from −0.46 to −0.10 at C. An NQR line leaves out the hyperfine field of that order, which would split it.", "Where the asymmetry is near 1, Vzz's sign and axis say little.", "The remaining notes are on the crystal's structure and ground state.", "In its magnetic order, a distortion shifts atoms by up to 0.02 Å, which is averaged out in the structure that is given."]}, "run_times": {"this_property": ["r²SCAN single point with electric field gradients, 2 runs (18 atoms, spin-polarised): 53 s (490 k-points) and 73 s (750 k-points) on 16 vCPUs (AMD EPYC).", "r²SCAN single point (18 atoms, 490 k-points, spin-polarised): 61 s on 16 vCPUs (AMD EPYC).", "Together these used 50 vCPU-minutes."]}}